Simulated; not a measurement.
{"series": "Ions by the loss of Me from InMeFₙ, in the gas", "what_changes": "the number of F ligands, n", "about": "These values are gathered from the members' own records, and the series may have further members that aren't given here. A pair of members is compared in the methods that have both. The methods disagree on it if two put it in opposite orders, each by more than any stated margin, and it's otherwise too close to tell if one is within that margin. Signs are counted likewise. A percentage is null where the mean size is within the margin. Agreement between methods doesn't show that they're right.", "quantities": [{"quantity": "the threshold at 0 K of dissociative attachment, with the electron on what is lost, in eV", "methods_and_checks": ["A threshold is the least energy that an electron has to bring for the parts at rest, with no barrier or resonance calculated, and a negative one means that the step gives out energy. Single points in PySCF, in a triple-zeta basis with diffuse functions (quadruple zeta for CCSD(T)), on ωB97X-D3(BJ) structures, with a shared spin–orbit shift and, unless the value is vertical, zero-point energy. A member may never have been made. Each ion has the lowest form that any start reached. Other isomers weren't searched for, and may lie lower. Thresholds of attachment aren't checked against measurements."], "members": [{"member": "e⁻ + InMe → In + CH3⁻", "ωB97M-V": 2.17, "PBE0-D3(BJ)": 2.22, "r²SCAN-D4": 2.15, "B2GP-PLYP-D3(BJ)": 2.22, "CCSD(T)": 2.14}, {"member": "e⁻ + InMeF → InF + CH3⁻", "ωB97M-V": 0.46, "PBE0-D3(BJ)": 0.62, "r²SCAN-D4": 0.63, "B2GP-PLYP-D3(BJ)": 0.46, "CCSD(T)": 0.38}, {"member": "e⁻ + InMeF2 → InF2 + CH3⁻", "ωB97M-V": 2.7, "PBE0-D3(BJ)": 2.69, "r²SCAN-D4": 2.57, "B2GP-PLYP-D3(BJ)": 2.72, "CCSD(T)": 2.7}], "agreement": {"margin": 0.05, "all methods": {"on_each_member's_sign": {"agree": 3, "disagree": 0}, "on_each_pair's_order": {"agree": 3, "disagree": 0}}, "PBE0-D3(BJ) against ωB97M-V": {"on_each_member's_sign": {"agree": 3, "disagree": 0}, "on_each_pair's_order": {"agree": 3, "disagree": 0}, "mean_difference": 0.0667, "mean_absolute_difference_as_percent_of_the_mean_size": 4.1, "mean_absolute_difference_in_changes_between_members_as_percent_of_their_mean_size": 7.6}, "r²SCAN-D4 against ωB97M-V": {"on_each_member's_sign": {"agree": 3, "disagree": 0}, "on_each_pair's_order": {"agree": 3, "disagree": 0}, "mean_difference": 0.00667, "mean_absolute_difference_as_percent_of_the_mean_size": 6.0, "mean_absolute_difference_in_changes_between_members_as_percent_of_their_mean_size": 13.4}, "B2GP-PLYP-D3(BJ) against ωB97M-V": {"on_each_member's_sign": {"agree": 3, "disagree": 0}, "on_each_pair's_order": {"agree": 3, "disagree": 0}, "mean_difference": 0.0233, "mean_absolute_difference_as_percent_of_the_mean_size": 1.3, "mean_absolute_difference_in_changes_between_members_as_percent_of_their_mean_size": 2.2}, "CCSD(T) against ωB97M-V": {"on_each_member's_sign": {"agree": 3, "disagree": 0}, "on_each_pair's_order": {"agree": 3, "disagree": 0}, "mean_difference": -0.0367, "mean_absolute_difference_as_percent_of_the_mean_size": 2.1, "mean_absolute_difference_in_changes_between_members_as_percent_of_their_mean_size": 3.6}}}, {"quantity": "the threshold at 0 K of dissociative ionisation, in eV", "methods_and_checks": ["A threshold is the least energy that an electron has to bring for the parts at rest, with no barrier or resonance calculated, and a negative one means that the step gives out energy. Single points in PySCF, in a triple-zeta basis with diffuse functions (quadruple zeta for CCSD(T)), on ωB97X-D3(BJ) structures, with a shared spin–orbit shift and, unless the value is vertical, zero-point energy. A member may never have been made. Each ion has the lowest form that any start reached. Other isomers weren't searched for, and may lie lower. The check that follows covers only the members that are marked as within it. On 16 measured thresholds of dissociative ionisation (of halomethanes, three hydrides and three carbonyls), ωB97M-V is off by a mean of 0.25 eV (2.1%), which passes the limit of 3% that was set beforehand, as do its trends."], "members": [{"member": "e⁻ + InMe → In⁺ + CH3 + 2 e⁻", "ωB97M-V": 7.98, "PBE0-D3(BJ)": 7.97, "r²SCAN-D4": 7.93, "B2GP-PLYP-D3(BJ)": 7.9, "CCSD(T)": 7.95}, {"member": "e⁻ + InMeF → InF⁺ + CH3 + 2 e⁻", "ωB97M-V": 10.52, "PBE0-D3(BJ)": 10.45, "r²SCAN-D4": 10.38, "B2GP-PLYP-D3(BJ)": 10.47, "CCSD(T)": 10.51}, {"member": "e⁻ + InMeF2 → InF2⁺ + CH3 + 2 e⁻", "ωB97M-V": 11.74, "PBE0-D3(BJ)": 11.66, "r²SCAN-D4": 11.53, "B2GP-PLYP-D3(BJ)": 11.72, "CCSD(T)": 11.76}], "agreement": {"margin": 0.05, "all methods": {"on_each_member's_sign": {"agree": 3, "disagree": 0}, "on_each_pair's_order": {"agree": 3, "disagree": 0}}, "PBE0-D3(BJ) against ωB97M-V": {"on_each_member's_sign": {"agree": 3, "disagree": 0}, "on_each_pair's_order": {"agree": 3, "disagree": 0}, "mean_difference": -0.0533, "mean_absolute_difference_as_percent_of_the_mean_size": 0.5, "mean_absolute_difference_in_changes_between_members_as_percent_of_their_mean_size": 1.9}, "r²SCAN-D4 against ωB97M-V": {"on_each_member's_sign": {"agree": 3, "disagree": 0}, "on_each_pair's_order": {"agree": 3, "disagree": 0}, "mean_difference": -0.133, "mean_absolute_difference_as_percent_of_the_mean_size": 1.3, "mean_absolute_difference_in_changes_between_members_as_percent_of_their_mean_size": 4.3}, "B2GP-PLYP-D3(BJ) against ωB97M-V": {"on_each_member's_sign": {"agree": 3, "disagree": 0}, "on_each_pair's_order": {"agree": 3, "disagree": 0}, "mean_difference": -0.05, "mean_absolute_difference_as_percent_of_the_mean_size": 0.5, "mean_absolute_difference_in_changes_between_members_as_percent_of_their_mean_size": 1.6}, "CCSD(T) against ωB97M-V": {"on_each_member's_sign": {"agree": 3, "disagree": 0}, "on_each_pair's_order": {"agree": 3, "disagree": 0}, "mean_difference": -0.00667, "mean_absolute_difference_as_percent_of_the_mean_size": 0.2, "mean_absolute_difference_in_changes_between_members_as_percent_of_their_mean_size": 1.3}}}, {"quantity": "the threshold at 0 K of dissociative attachment, with the electron on what remains, in eV", "methods_and_checks": ["A threshold is the least energy that an electron has to bring for the parts at rest, with no barrier or resonance calculated, and a negative one means that the step gives out energy. Single points in PySCF, in a triple-zeta basis with diffuse functions (quadruple zeta for CCSD(T)), on ωB97X-D3(BJ) structures, with a shared spin–orbit shift and, unless the value is vertical, zero-point energy. A member may never have been made. Each ion has the lowest form that any start reached. Other isomers weren't searched for, and may lie lower. Thresholds of attachment aren't checked against measurements."], "members": [{"member": "e⁻ + InMe → In⁻ + CH3", "note": "One determinant may give only part of the spin–orbit lowering of the free In⁻, so thresholds that produce it may be too high.", "ωB97M-V": 1.98, "PBE0-D3(BJ)": 1.77, "r²SCAN-D4": 1.57, "B2GP-PLYP-D3(BJ)": 1.94, "CCSD(T)": 1.9}, {"member": "e⁻ + InMeF → InF⁻ + CH3", "ωB97M-V": 0.32, "PBE0-D3(BJ)": 0.25, "r²SCAN-D4": 0.16, "B2GP-PLYP-D3(BJ)": 0.24, "CCSD(T)": 0.24}, {"member": "e⁻ + InMeF2 → InF2⁻ + CH3", "ωB97M-V": -0.42, "PBE0-D3(BJ)": -0.44, "r²SCAN-D4": -0.59, "B2GP-PLYP-D3(BJ)": -0.54, "CCSD(T)": -0.47}], "agreement": {"margin": 0.05, "all methods": {"on_each_member's_sign": {"agree": 3, "disagree": 0}, "on_each_pair's_order": {"agree": 3, "disagree": 0}}, "PBE0-D3(BJ) against ωB97M-V": {"on_each_member's_sign": {"agree": 3, "disagree": 0}, "on_each_pair's_order": {"agree": 3, "disagree": 0}, "mean_difference": -0.1, "mean_absolute_difference_as_percent_of_the_mean_size": 11.0, "mean_absolute_difference_in_changes_between_members_as_percent_of_their_mean_size": 7.9}, "r²SCAN-D4 against ωB97M-V": {"on_each_member's_sign": {"agree": 3, "disagree": 0}, "on_each_pair's_order": {"agree": 3, "disagree": 0}, "mean_difference": -0.247, "mean_absolute_difference_as_percent_of_the_mean_size": 27.2, "mean_absolute_difference_in_changes_between_members_as_percent_of_their_mean_size": 10.4}, "B2GP-PLYP-D3(BJ) against ωB97M-V": {"on_each_member's_sign": {"agree": 3, "disagree": 0}, "on_each_pair's_order": {"agree": 3, "disagree": 0}, "mean_difference": -0.08, "mean_absolute_difference_as_percent_of_the_mean_size": 8.8, "mean_absolute_difference_in_changes_between_members_as_percent_of_their_mean_size": 3.3}, "CCSD(T) against ωB97M-V": {"on_each_member's_sign": {"agree": 3, "disagree": 0}, "on_each_pair's_order": {"agree": 3, "disagree": 0}, "mean_difference": -0.07, "mean_absolute_difference_as_percent_of_the_mean_size": 7.7, "mean_absolute_difference_in_changes_between_members_as_percent_of_their_mean_size": 1.3}}}]}